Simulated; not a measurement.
{"formula": "CsKFe2Br8", "space_group": "P-1", "property": "altermagnetism and spin splitting", "method": {"name": "r²SCAN+U+rVV10 (U = 2.5 eV on Fe)", "program": "dft", "known_error": "Its classing of a given order agreed with a second analysis for all 137 antiferromagnets in our tests, so it is as sure as the calculated order and structure."}, "notes": ["The remaining notes are on the crystal's structure and ground state.", "In our tests on five chlorides and bromides, the gap in r²SCAN with a U was up to 1.5 eV too narrow.", "r²SCAN+U+rVV10 can choose the wrong magnetic order, or give one to a crystal that really has none."], "values": {"is_altermagnet": false, "largest_spin_moment_within_a_sphere_μB": 3.89}, "structure": {"cell": {"a": 6.354, "b": 6.559, "c": 11.255, "alpha": 88.41, "beta": 86.96, "gamma": 71.72}, "sites": [["Cs", "1a", 0, 0, 0], ["K", "1b", 0, 0, 0.5], ["Fe", "2i", 0.4758, 0.4218, 0.2615], ["Br", "2i", 0.139, 0.6332, 0.7391], ["Br", "2i", 0.2896, 0.7942, 0.2607], ["Br", "2i", 0.3813, 0.2708, 0.4397], ["Br", "2i", 0.4068, 0.2732, 0.085]], "relaxed_in": "r²SCAN+U+rVV10 (U = 2.5 eV on Fe)", "starting_structure": "a calculated one from the Alexandria database"}, "ground_state": {"method": "r²SCAN+U+rVV10", "program": "dft", "energy_above_hull_meV_per_atom": 36, "magnetic_order": "antiferromagnetic"}, "notes_on_the_results": {"notes": ["In the calculated order, spins are parallel out to 6.35 Å, and opposed in all of the Fe–Fe pairs at 6.56 Å and in all at 7.55 Å. The real crystal's pattern can be another.", "It isn't an altermagnet, since a translation takes one spin's atoms to the other's, which makes the two spins' bands the same at every k-point. None of the orders that were searched is one.", "The remaining notes are on the crystal's structure and ground state.", "The crystal's relaxation began in space group C2/m with 12 atoms in the primitive cell, and didn't keep that symmetry."]}}